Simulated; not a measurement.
{"formula": "Ba2NpSe4", "space_group": "Pbam", "property": "Bader charges", "method": {"name": "r²SCAN+rVV10, with Bader's analysis of the density", "program": "our DFT code", "known_error": "In our tests on over 100 crystals, our DFT code's and VASP's mean charges of an element differed by 0.01 e in the median, and by about 0.3 e at most, in perchlorates, where our DFT code's match a calculation with all the electrons."}, "notes": ["A Bader charge is not an oxidation state: in a salt it's usually smaller, and in an alloy it also counts how the atoms share the space.", "Our own script averages the atoms' charges, and gives any maximum of the density on a bond between two like atoms of a non-metal or metalloid to those atoms.", "The values leave out spin–orbit coupling.", "The remaining notes are on the crystal's structure and ground state.", "A partly filled 5f shell has several states in r²SCAN, and a calculation can end in one that is up to 0.1 eV per atom above the lowest, with another gap and another ranking of the magnetic orders.", "The ground state's moments on neptunium are the spins alone, without the orbital moments that spin–orbit coupling brings. The real moments on neptunium, and their order, may be quite different, or they may vanish.", "r²SCAN puts the filled 5f levels of neptunium too high and the empty ones too low, so the real gap may be much wider than r²SCAN's.", "r²SCAN+rVV10 can choose the wrong magnetic order, or give one to a crystal that really has none."], "caution": "Some of these results are doubtful; see the notes after them.", "values": {"mean_charges_e": null}, "structure": {"cell": {"a": 8.039, "b": 12.78, "c": 4.469}, "sites": [["Ba", "4g", 0.083, 0.3199, 0], ["Np", "2b", 0, 0, 0.5], ["Se", "4g", 0.2176, 0.0524, 0], ["Se", "4h", 0.1316, 0.8003, 0.5]], "relaxed_in": "r²SCAN+rVV10", "starting_structure": "a calculated one from the Alexandria database"}, "ground_state": {"method": "r²SCAN+rVV10", "program": "our DFT code", "energy_above_hull_meV_per_atom": 0, "magnetic_order": "ferromagnetic", "kind_of_order_is_decided_in_this_method": false}, "notes_on_the_results": {"notes": ["A run for this analysis departs from the ground state's: the energy differs by over 25 meV per atom. So one of the two isn't converged, or they are in different states. For that reason its figures, which follow, don't count as the crystal's values.", "Bader charges, in e, as each element's mean: Ba +1.44, Np +1.94 and Se −1.21.", "The atoms' regions have mean volumes, in Å³, of: Ba 28.0, Np 21.1 and Se 37.5.", "The remaining notes are on the crystal's structure and ground state.", "The magnetic order is undecided, since the states that were compared may fill their orbitals differently."]}, "run_times": {"this_property": ["Our DFT code, r²SCAN+rVV10 single point with Bader charges (14 atoms, 108 k-points, spin-polarised): 49 s on 16 vCPUs (AMD EPYC)."]}}